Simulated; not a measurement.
{"formula": "Ba6Au5P", "space_group": "Immm", "property": "optical response and colour of a metal", "method": {"name": "r²SCAN", "program": "dft", "known_error": "In our tests on 21 metals, its reflectance near 633 nm missed the measured one by 4 percentage points in the median, but by 19 to 28 in copper, TiN and AuAl₂, and in an earlier test by 38 in VN."}, "notes": ["The spectrum is that of independent particles, without local fields or spin–orbit coupling. The free electrons' damping isn't calculated, but taken as 0.1 eV. The transitions between bands are smeared by 0.1 eV, and their lifetimes, which would smooth peaks and dips, are left out.", "A reflectance is a flat surface's at normal incidence, and the colour is that of its mirror reflection in daylight. They and ε are means over polarisations. The film is free-standing and has that mean ε, and the sunlight is AM1.5G. The sphere is far smaller than the wavelength, and a value for a range is a mean over photon energy. The dip is the lowest clear local minimum from 390 to 750 nm, and its place is only rough.", "r²SCAN puts the filled d bands of Au too high, so any transitions from them begin too low, in a true metal by some tenths of an eV.", "The lowest plasmon is taken as the first energy at which ε₁ rises through zero with an ε₂ under 2, or under 5 if that zero is sharp. The strongest peak of energy loss can lie far higher. Over 8 eV ε₁ often grazes zero, so the plasmon can be many eV wide, and another zero could have counted. Its energy hasn't been tested against measurement."], "structure": {"cell": {"a": 5.593, "b": 7.947, "c": 16.963}, "sites": [["Ba", "4g", 0, 0.2631, 0], ["Ba", "8l", 0, 0.2446, 0.3382], ["Au", "2b", 0, 0.5, 0.5], ["Au", "4i", 0, 0, 0.167], ["Au", "4j", 0.5, 0, 0.3236], ["P", "2c", 0.5, 0.5, 0]], "relaxed_in": "r²SCAN", "starting_structure": "a calculated one from the Alexandria database"}, "values": {"unscreened_plasma_energy_of_free_electrons_eV": 2.71, "least_unscreened_plasma_energy_over_polarisations_eV": 2.53, "polarisation_of_plasmon_and_onset": "along b", "lowest_plasmon_eV": 9.1, "interband_onset_eV": null, "reflectance_percent": {"450 nm": 26, "550 nm": 38, "633 nm": 47, "650 nm": 48}, "permittivity_at_633_nm": {"ε1": -2.0, "ε2": 9.5}, "dip_in_reflectance": {"wavelength_nm": 410, "reflectance_percent": 21}, "interband_ε2": {"0.5 eV": 56, "0.75 eV": 24, "1 eV": 12, "1.25 eV": 9.3, "1.5 eV": 8.4, "2 eV": 8.7, "3 eV": 4.2, "5 eV": 5.6}, "plasmonic_quality_−ε1/ε2_at_633_nm": 0.21, "colour_CIELAB": {"L*": 68, "a*": 1, "b*": 15, "C*": 15}, "sunlight_absorbed_by_an_opaque_piece_percent": 53, "daylight_through_a_10_nm_film_percent": 50, "width_of_hyperbolic_range_eV": 0.0, "absorption_of_a_small_sphere_in_water_um2_per_um3": {"400 to 700 nm": 26, "700 to 1350 nm": 12}, "mean_interband_ε2_from_800_to_2500_nm": 18}, "ground_state": {"method": "r²SCAN", "program": "dft", "energy_above_hull_meV_per_atom": 44, "magnetic_order": "none"}, "notes_on_the_results": {"notes": ["The free electrons' plasma energy is 2.71 eV (2.6 along a, 2.9 along b and 2.5 along c). The plasmon is given for light polarised along b, where the crystal conducts best. That polarisation's ε₁ first rises through zero at 1.35 eV, but with an ε₂ of 7.9 that is too damped to count as a plasmon. The lowest zero that is sharp, or has little loss, is the plasmon at 9.10 eV.", "Up to 8 eV, the mean ε₂ of the transitions between bands has local peaks of 13 at 1.8 eV and 8.4 at 3.5 eV. For light polarised along b, the ε₂ of the transitions between bands is already over 1 at 0.3 eV, the lowest energy that is looked at, so no onset is given. A clear window, in which it stays under 1 just above the plasmon, is looked for only where the plasmon lies under 5 eV.", "At 633 nm, depending on the polarisation, it reflects 46% along a, 48% along b and 45% along c, a contrast of 3 points.", "Between 0.5 and 5 eV, a small sphere of it in water absorbs with its most prominent peak at 2.68 eV, where its cross-section for each volume is 34 μm² per μm³ and ε is −0.29 + 6.3i for the polarisation that absorbs most. By 5 eV that cross-section has risen further, to 69. The sphere's plasmon needs ε₁ near −3.5 and a small ε₂.", "From 2.18 eV to 2.71 eV, ε₁ is negative for one polarisation and positive for another, and that is the widest of several such stretches. But to count as hyperbolic it has to be larger in size than ε₂ in both, and no such range is 0.05 eV wide. Within that stretch it comes nearest at 2.36 eV, where ε is 0.17 + 5.8i along a, 1.6 + 7.6i along b and −1.8 + 6.2i along c."]}, "run_times": {"this_property": ["r²SCAN single point with independent-particle optics (12 atoms, 160 k-points, 80-point k-mesh for the optics, 213 bands, k·p interpolation between the k-points): 2.3 min on 4 vCPUs (AMD EPYC)."]}}